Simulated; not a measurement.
{"formula": "Li2Ca3Al", "space_group": "P-3m1", "property": "electric field gradients and quadrupole couplings", "method": {"name": "r²SCAN", "program": "dft", "known_error": "In our tests on 74 crystals, 83 quadrupole couplings of various elements lay typically 10% from the measured ones, and within 25% four times in five, though small ones can be far off."}, "notes": ["The gradients are for atoms at rest. Vzz is the tensor's principal value of largest size. A coupling is the size of eQVzz/h, for the isotope's tabulated quadrupole moment Q (Stone, IAEA, INDC(NDS)-0833, 2021). A site's number counts its element's sites in the structure's order."], "caution": "Some of these results are doubtful; see the notes after them.", "structure": {"cell": {"a": 5.437, "c": 13.543}, "sites": [["Li", "1a", 0, 0, 0], ["Li", "1b", 0, 0, 0.5], ["Li", "2d", "1/3", "2/3", 0.1776], ["Ca", "2c", 0, 0, 0.2617], ["Ca", "2d", "1/3", "2/3", 0.42], ["Ca", "2d", "1/3", "2/3", 0.9074], ["Al", "2d", "1/3", "2/3", 0.6646]], "relaxed_in": "r²SCAN", "starting_structure": "a calculated one from the Alexandria database"}, "values": {"sites": {"Li1": {"Vzz_1e21_V_per_m2": -0.06, "asymmetry": 0.0, "isotope": "7Li", "quadrupole_coupling_size_MHz": 0.054, "highest_NQR_line_MHz": 0.027}, "Li2": {"Vzz_1e21_V_per_m2": 0.02}, "Li3": {"Vzz_1e21_V_per_m2": -0.03}, "Ca1": {"Vzz_1e21_V_per_m2": 1.16, "asymmetry": 0.0, "isotope": "43Ca", "quadrupole_coupling_size_MHz": 1.15, "highest_NQR_line_MHz": 0.246}, "Ca2": {"Vzz_1e21_V_per_m2": 0.18, "asymmetry": 0.0, "isotope": "43Ca", "quadrupole_coupling_size_MHz": 0.181, "highest_NQR_line_MHz": 0.039}, "Ca3": {"Vzz_1e21_V_per_m2": -1.42, "asymmetry": 0.0, "isotope": "43Ca", "quadrupole_coupling_size_MHz": 1.4, "highest_NQR_line_MHz": 0.301}, "Al": {"Vzz_1e21_V_per_m2": 0.32, "asymmetry": 0.0, "Vzz_axis": "along c (towards a neighbouring Ca)", "isotope": "27Al", "quadrupole_coupling_size_MHz": 1.14, "highest_NQR_line_MHz": 0.341}}}, "ground_state": {"method": "r²SCAN", "program": "dft", "energy_above_hull_meV_per_atom": 16, "magnetic_order": "none"}, "notes_on_the_results": {"notes": ["At Al, a coarser mesh of k-points changes the gradient by 11%.", "By Löwdin's projections, Al's p orbital along the axis of Vzz holds 1.02 electrons, and the two across it 1.04 each on average. These counts move charge from anions to cations, so they compare only between sites with like neighbours, and to about 0.03 electron. In our tests an imbalance of under 0.2 electron followed the gradient poorly.", "At Li1, Li2, Li3, Ca1, Ca2 and Ca3, a coarser mesh of k-points may change the gradient by up to a quarter, or by 0.04 × 10²¹ V/m² where it is small.", "At Li2 the asymmetry comes out as 0.00, and 7Li's coupling and highest NQR line as 0.024 and 0.012 MHz. Only Vzz is given as a value, and it shows only that the gradient is near zero, since in a metal so small a one may be mostly the k-mesh's noise.", "At Li3 the asymmetry comes out as 0.00, and 7Li's coupling and highest NQR line as 0.028 and 0.014 MHz. Only Vzz is given as a value, and it shows only that the gradient is near zero, since in a metal so small a one may be mostly the k-mesh's noise."]}, "run_times": {"this_property": ["r²SCAN single point with electric field gradients (12 atoms, 576 k-points): 10 s on 16 vCPUs (Intel Xeon).", "r²SCAN single point with electric field gradients (12 atoms, 243 k-points): 22 s on 4 vCPUs (Intel Xeon).", "r²SCAN single point (12 atoms, 243 k-points): 28 s on 4 vCPUs (Intel Xeon).", "Together these used 6.0 vCPU-minutes."]}}